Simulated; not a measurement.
{"formula": "LaYZn2As2O2", "space_group": "P4mm", "property": "Seebeck coefficient against doping and temperature", "of": {"carriers": "electrons"}, "method": {"name": "Boltzmann equation at a constant relaxation time, on r²SCAN's bands with spin–orbit coupling", "program": "The DFT code and BoltzTraP2 26.3.1", "known_error": "In our only tests with gaps over 1 eV in r²SCAN, on three oxides and TiCoSb, whose gaps reach 2.2 eV, it fell short of all 14 measured coefficients, typically by a third. Our checks add no k-points between the lines that a note describes, so a value can occasionally be off by several times what they show, above all where many bands cross near an edge, as in a supercell."}, "notes": ["Each mass is that of one parabolic band with as many electrons and the same conductivity or Seebeck coefficient.", "The values without an axis are for grains of all orientations side by side.", "While one sign of carrier conducts, the coefficient depends on how the relaxation time changes with energy, and not on its length. The second set of values has scattering in proportion to the density of states, which in doped crystals missed measurements by more, nearly always falling short, and sometimes had the wrong sign.", "Doping only moves the Fermi level in the static crystal's bands, which is crude at 10²¹ per cm³. Phonon drag and polarons are left out, and whether the crystal can be so doped or so heated isn't calculated.", "The remaining notes are on the crystal's structure and ground state.", "The gap in r²SCAN is typically 20 to 30% too narrow, by our tests."], "caution": "Some of these results are doubtful; see the notes after them.", "structure": {"cell": {"a": 4.014, "c": 9.005}, "sites": [["La", "1a", 0, 0, 0], ["Y", "1b", 0.5, 0.5, 0.2555], ["Zn", "2c", 0.5, 0, 0.6294], ["As", "1a", 0, 0, 0.456], ["As", "1b", 0.5, 0.5, 0.8042], ["O", "2c", 0.5, 0, 0.1415]], "relaxed_in": "r²SCAN", "starting_structure": "a calculated one from the Open Quantum Materials Database"}, "values": {"net_doping_per_cm3": [1e+18, 1e+19, 1e+20, 1e+21], "seebeck_coefficient_microvolt_per_K": {"300 K": [-359, -174, -59, -39], "600 K": [-461, -269, -118, -71], "900 K": [-531, -344, -180, -98]}, "seebeck_coefficient_with_scattering_by_density_of_states_microvolt_per_K": {"300 K": [-307, -126, -21, -18], "600 K": [-394, -202, -48, -22], "900 K": [-448, -255, -83, -23]}, "seebeck_coefficient_by_axis_microvolt_per_K": {"a": {"300 K": [-359, -175, -60, -38], "600 K": [-462, -269, -118, -70], "900 K": [-530, -343, -178, -97]}, "c": {"300 K": [-356, -170, -37, -48], "600 K": [-451, -258, -122, -84], "900 K": [-544, -357, -214, -107]}}, "conductivity_over_relaxation_time_1e18_per_ohm_m_s": {"300 K": [0.1, 1.0, 8.2, 51], "600 K": [0.092, 0.9, 7.7, 51], "900 K": [0.081, 0.79, 7.0, 50]}, "conductivity_over_relaxation_time_by_axis_1e18_per_ohm_m_s": {"a": {"300 K": [0.14, 1.4, 12, 68], "600 K": [0.13, 1.3, 11, 68], "900 K": [0.11, 1.1, 9.9, 68]}, "c": {"300 K": [0.021, 0.2, 1.4, 17], "600 K": [0.018, 0.17, 1.3, 17], "900 K": [0.015, 0.15, 1.3, 16]}}, "undoped_seebeck_coefficient_microvolt_per_K": {"600 K": -261, "900 K": -153}, "undoped_seebeck_coefficient_with_scattering_by_density_of_states_microvolt_per_K": {"600 K": -735, "900 K": -511}, "undoped_seebeck_coefficient_by_axis_microvolt_per_K": {"a": {"600 K": -264, "900 K": -148}, "c": {"600 K": -221, "900 K": -231}}, "undoped_conductivity_over_relaxation_time_1e18_per_ohm_m_s": {"600 K": 0.00017, "900 K": 0.011}, "undoped_conductivity_over_relaxation_time_by_axis_1e18_per_ohm_m_s": {"a": {"600 K": 0.00024, "900 K": 0.015}, "c": {"600 K": 3.4e-05, "900 K": 0.0019}}, "undoped_carriers_of_each_sign_per_cm3": {"600 K": 1200000000000000.0, "900 K": 8.3e+16}, "fermi_level_above_the_conduction_band_bottom_eV": {"300 K": [-0.04, 0.03, 0.19, 0.49], "600 K": [-0.14, -0.02, 0.17, 0.48], "900 K": [-0.28, -0.09, 0.13, 0.47]}, "conductivity_mass_in_electron_masses": {"300 K": [0.27, 0.28, 0.34, 0.55], "600 K": [0.31, 0.31, 0.37, 0.55], "900 K": [0.35, 0.36, 0.4, 0.56]}, "seebeck_mass_in_electron_masses": {"300 K": [0.35, 0.36, 0.43, 1.3], "600 K": [0.39, 0.4, 0.48, 1.2], "900 K": [0.47, 0.48, 0.58, 1.2]}, "highest_power_factor_over_relaxation_time_1e10_W_per_m_K2_s": {"300 K": 7.7, "600 K": 26, "900 K": 48}, "doping_at_that_power_factor_per_cm3": {"300 K": 1e+21, "600 K": 1e+21, "900 K": 1e+21}, "seebeck_coefficient_at_that_power_factor_microvolt_per_K": {"300 K": -39, "600 K": -71, "900 K": -98}, "with_a_coefficient_of_at_least_100_microvolt_per_K": {"highest_power_factor_over_relaxation_time_1e10_W_per_m_K2_s": {"300 K": 3.2, "600 K": 12, "900 K": 48}, "doping_at_that_power_factor_per_cm3": {"300 K": 2e+19, "600 K": 2e+20, "900 K": 9e+20}, "seebeck_coefficient_at_that_power_factor_microvolt_per_K": {"300 K": -126, "600 K": -101, "900 K": -101}}, "gap_of_these_bands_eV": 1.05}, "ground_state": {"method": "r²SCAN", "program": "dft", "energy_above_hull_meV_per_atom": 10, "magnetic_order": "none"}, "notes_on_the_results": {"notes": ["The bands have a gap of 1.05 eV, against a gap of 1.14 eV without spin–orbit coupling. r²SCAN puts empty f bands too low and filled ones too high, so these results would be unreliable if the narrow f bands of La lay near a band edge, which this calculation doesn't tell.", "Within 0.3 eV of their bottom, the conduction bands have minima at Γ (one valley).", "The sums count the calculated bands' states within 1.2 eV of the band edges, with BoltzTraP2's limit on the Fermi function's argument (fd._FD_XMAX) set to 60. For the second set, our script finds the mean squared velocity at each energy in bins of 0.005 meV, on up to eight randomly shifted k-meshes.", "BoltzTraP2 interpolated the bands from 660 k-points that symmetry leaves distinct, and misses further points near the edges by about 1 meV. The crystal's lattice planes lie up to 9.0 Å apart, so each k-point near a band edge was put on a line of 16 across the zone, at right angles to those planes. As a check, the sums were repeated with lines of half as many, and with a Fourier series that is smoother from one line to the next, each time with other random shifts. That changes the given tables of Seebeck coefficients and conductivities by 1% or less, with a coefficient's size taken as at least 86 μV/K and at most 500.", "The undoped values hang on the gap, and the coefficient above all on the assumption that electrons and holes have the same relaxation time. At 600 and 900 K they hold only for a perfect crystal, since a real one's defects can outnumber so few carriers. At 300 K so few carriers cross the gap that they aren't given.", "The highest power factor is sought among the dopings of 10¹⁷ to 10²¹ per cm³ that give the coefficient the carriers' own sign, and leave the Fermi level within 0.5 eV of the gap. At 300, 600 and 900 K it is still rising at one of those limits. At 300, 600 and 900 K its coefficient is under 100 μV/K in size, so the carriers' own conduction of heat would leave a poor thermoelectric."]}, "run_times": {"this_property": ["r²SCAN+SOC single point with band energies, 3 runs (8 atoms, 64 k-points): from 13 s (bands at 40 k-points) to 25 s (bands at 130 k-points) on 16 vCPUs (AMD EPYC), summing to 58 s.", "r²SCAN+SOC single point with band energies, 2 runs (8 atoms, 64 k-points): 4.5 min (bands at 216 k-points) and 5.3 min (bands at 215 k-points) on 4 vCPUs (Intel Xeon).", "BoltzTraP2, band interpolation and Boltzmann transport, 3 runs (8 atoms, 14 bands): from 25 s to 27 s (both of those: 660 irreducible k-points) on 4 vCPUs (AMD EPYC), summing to 79 s.", "BoltzTraP2, band interpolation and search for valleys (8 atoms, 14 bands, 235 irreducible k-points): 3 s on 4 vCPUs (Intel Xeon).", "Together these used 60 vCPU-minutes."]}}